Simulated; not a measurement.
{"formula": "SrMg5Si2", "space_group": "Immm", "property": "Bader charges", "method": {"name": "r²SCAN, with Bader's analysis of the density", "program": "our DFT code", "known_error": "In our tests on over 100 crystals, our DFT code's and VASP's mean charges of an element differed by 0.01 e in the median, and by about 0.3 e at most, in perchlorates, where our DFT code's match a calculation with all the electrons."}, "notes": ["A Bader charge is not an oxidation state: in a salt it's usually smaller, and in an alloy it also counts how the atoms share the space.", "Our own script averages the atoms' charges, and gives any maximum of the density on a bond between two like atoms of a non-metal or metalloid to those atoms.", "Electrons between the atoms, as in an electride, count as an atom's unless the density has a maximum there."], "caution": "Some of these results are doubtful; see the notes after them.", "values": {"mean_charges_e": {"Sr": 1.34, "Mg": null, "Si": -3.25}, "mean_basin_volumes_Å3": {"Sr": 22.1, "Mg": 10.4, "Si": 49.1}, "electrons_outside_the_atoms_per_formula_unit": null}, "structure": {"cell": {"a": 4.294, "b": 8.056, "c": 10.645}, "sites": [["Sr", "2a", 0, 0, 0], ["Mg", "2d", 0.5, 0, 0.5], ["Mg", "8l", 0, 0.1843, 0.3475], ["Si", "4j", 0.5, 0, 0.2437]], "relaxed_in": "r²SCAN", "starting_structure": "a calculated one from the Alexandria database"}, "ground_state": {"method": "r²SCAN", "program": "our DFT code", "energy_above_hull_meV_per_atom": 37, "magnetic_order": "none"}, "notes_on_the_results": {"notes": ["The density has maxima away from the nuclei, whose 1.04 electrons per formula unit belong to no atom.", "Some are so faint that a small change of the density could remove them. Mg has +1.24 e with them and about +1.03 without, so its charge is not settled.", "The basins leave out 6% of the cell, where the density is under 0.001 electrons per bohr³ or belongs to no atom."]}, "run_times": {"this_property": ["Our DFT code, r²SCAN single point with Bader charges (8 atoms, 540 k-points): 19 s on 4 vCPUs (AMD EPYC)."]}}